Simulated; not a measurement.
{"formula": "Fe3SnGe", "space_group": "R-3m", "property": "magnetic ground state among collinear orders", "method": {"name": "r²SCAN", "program": "dft", "known_error": "On metals of V to Ni other than oxides and halides in our tests, it told rightly whether a magnet has a net moment or is an antiferromagnet in 82 of 96, made strong magnets' net moments 14% too large on average, and gave moments to 13 of 22 that have no magnetic order. Its competing phases and elements may have used one too. Put on one zero, their energies agreed within 0.13 meV per atom in nine of ten, but about one magnetic run in fifty ended in another state."}, "notes": ["The moments are spins alone, and a site's is that within a sphere whose radius is about 0.4 of its atom's shortest bond.", "The values with spin–orbit coupling rest on a further run, with no atom moved and the spins started along c. All the others leave it out.", "Moments that are too large can reverse the polarisation's sign, as they do in iron.", "r²SCAN puts the magnetic metals Cr, Fe and Co too low in energy beside many of their compounds, so one that has been made can seem unstable, most of all where that element is among its competing phases. r²SCAN puts grey tin, the reference for Sn, about 0.1 eV per atom too far below white tin, the metal (against the real difference in Mehl et al., arXiv:2010.07168). So a metal's formation energy can be about 0.1 eV too high for each Sn atom, as our fit to measured intermetallics also finds, with a wide scatter. That changes its energy above the hull only where elemental Sn is a competing phase.", "In our tests r²SCAN made most magnetic metals' net moments too large, a few by over half. A weak moment can be several times too large, and even a large one may not be real."], "caution": "Some of these results are doubtful; see the notes after them.", "values": {"magnetic_order": "ferromagnetic", "kind_of_order_is_decided_in_this_method": true, "net_moment_μB_per_formula_unit": 7.13, "magnetisation_T": 1.09, "site_moments_μB": {"Fe": 2.57, "Sn": -0.08, "Ge": -0.16}, "spin_polarisation_at_fermi_level_percent": -17, "with_spin_orbit": {"sizes_of_spin_moments_μB": {"Fe": 2.56, "Ge": 0.16}, "net_spin_moment_μB_per_formula_unit": 7.07}, "without_it_on_the_same_k_points": {"sizes_of_spin_moments_μB": {"Fe": 2.56, "Ge": 0.16}, "net_spin_moment_μB_per_formula_unit": 7.08}, "list_of_orders": [{"order": "parallel spins", "energy_meV_per_magnetic_atom": 0}, {"order": "spins opposed in none of the Fe–Fe pairs at 2.60 Å, none at 2.62 Å and all at 4.60 Å", "energy_meV_per_magnetic_atom": 7.4}, {"order": "spins opposed in none of the Fe–Fe pairs at 2.60 Å, all at 2.62 Å and all at 4.60 Å", "energy_meV_per_magnetic_atom": 77}, {"order": "spins opposed in none of the Fe–Fe pairs at 2.60 Å, all at 2.62 Å and none at 4.60 Å", "energy_meV_per_magnetic_atom": 88}]}, "structure": {"cell": {"a": 5.101, "c": 20.355}, "sites": [["Fe", "18h", 0.1634, 0.8366, 0.4462], ["Sn", "6c", 0, 0, 0.3317], ["Ge", "6c", 0, 0, 0.116]], "relaxed_in": "r²SCAN", "starting_structure": "a calculated one, made by putting other elements into a structure from the Materials Project or the Crystallography Open Database and relaxing it with the learned potential PET-OMat"}, "ground_state": {"method": "r²SCAN", "program": "dft", "energy_above_hull_meV_per_atom": 66}, "notes_on_the_results": {"notes": ["By their coarse meshes of k-points, the list's energies can be several meV off.", "The polarisation is averaged over about 0.1 eV, and is negative since it favours the minority spin.", "This is the lowest state found from 11 collinear starts. The list's distances and energies, per Fe, are from rougher runs with fewer k-points, on the structure relaxed from parallel spins. With the two compared states relaxed and with the full k-points, the best other state lies 6.2 meV per Fe higher. The list leaves out further states, from +143 up."]}}